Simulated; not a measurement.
{"formula": "NiRh6Pt", "space_group": "C2/m", "property": "magnetic ground state among collinear orders", "method": {"name": "r²SCAN", "program": "dft", "known_error": "On metals of V to Ni other than oxides and halides in our tests, it told rightly whether a magnet has a net moment or is an antiferromagnet in 82 of 96, made strong magnets' net moments 14% too large on average, and gave moments to 13 of 22 that have no magnetic order. Its competing phases and elements may have used any of our builds. Put on one zero, their energies agreed within 0.13 meV per atom in nine of ten, but about one magnetic run in fifty ended in another state."}, "notes": ["The moments are spins alone, and a site's is that within a sphere whose radius is about 0.4 of its atom's shortest bond.", "A label such as Rh1 counts that element's sites, in the structure's order.", "The values with spin–orbit coupling rest on a further run, with no atom moved and the spins started along c. All the others leave it out.", "Plain r²SCAN's moments in the antiferromagnetic metals that we tested were about right where the measured ones are large, but 1 to 2 μB too high where those are about 2 μB or less. Plain r²SCAN also gives moments, small or large, to many metals that have no magnetic order."], "caution": "Some of these results are doubtful; see the notes after them.", "values": {"magnetic_order": "antiferromagnetic", "kind_of_order_is_decided_in_this_method": true, "net_moment_μB_per_formula_unit": 0.0, "site_moments_μB": {"Ni": [0.94, -0.94], "Rh1": [0.09, -0.09], "Rh2": [0.37, -0.37], "Rh3": [0.29, -0.29]}, "with_spin_orbit": {"sizes_of_spin_moments_μB": {"Ni": 0.94, "Rh": {"from": 0.08, "to": 0.35}}}, "without_it_on_the_same_k_points": {"sizes_of_spin_moments_μB": {"Ni": 0.95, "Rh": {"from": 0.08, "to": 0.37}}}, "list_of_orders": [{"order": "parallel spins", "energy_meV_per_magnetic_atom": 0}, {"order": "the ground state's order (spins opposed in none of the Rh2–Rh2 pairs at 2.64 Å, none of the Ni–Ni pairs at 3.79 Å and all of the Rh2–Rh2 pairs at 5.43 Å)", "energy_meV_per_magnetic_atom": 2.0}, {"order": "spins opposed in none of the Rh2–Rh2 pairs at 2.64 Å, none of the Ni–Ni pairs at 3.79 Å, half of the Rh1–Rh1 pairs at 3.85 Å and none of the Rh2–Rh2 pairs at 5.43 Å", "energy_meV_per_magnetic_atom": 3.6}]}, "structure": {"cell": {"a": 8.48, "b": 3.789, "c": 7.576, "beta": 116.53}, "sites": [["Ni", "2a", 0, 0, 0], ["Rh", "4i", 0.2457, 0, 0.3677], ["Rh", "4i", 0.2526, 0, 0.8807], ["Rh", "4i", 0.5002, 0, 0.7554], ["Pt", "2c", 0, 0, 0.5]], "relaxed_in": "r²SCAN", "starting_structure": "a calculated one from the Alexandria database"}, "ground_state": {"method": "r²SCAN", "program": "dft", "energy_above_hull_meV_per_atom": 37}, "notes_on_the_results": {"notes": ["By their coarse meshes of k-points, the list's energies can be several meV off.", "Spins are parallel out to 4.64 Å, and opposed in half of the Ni–Ni pairs at 7.09 Å and in half at 7.58 Å. The spins form alternating (001) layers, 6.8 Å apart.", "This is the lowest state found from eight collinear starts. The list's distances and energies, per Ni, are from rougher runs with fewer k-points, on the structure relaxed from parallel spins. With the two compared states relaxed and with the full k-points, this state lies 6.6 meV per Ni below parallel spins. The list leaves out further states, from +33 up."]}}